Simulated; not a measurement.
{"formula": "Co4AgGa5", "space_group": "P4/mmm", "property": "relaxed structure and formation energy", "method": {"name": "r²SCAN", "program": "dft", "known_error": "On magnetic metals in our tests, it missed measured formation enthalpies by 0.08 eV per atom and volumes by 2% on average. Its competing phases and elements may have used any of our builds. Put on one zero, their energies agreed within 0.13 meV per atom in nine of ten, but about one magnetic run in fifty ended in another state."}, "notes": ["A learned potential took the relaxation's first steps, and DFT finished it. No distortion of lower symmetry was looked for, except any that an order of spins or orbitals brings, so the crystal may be unstable against one.", "The hull is built from a list of measured and predicted phases of these elements, in the same method. Most of those were relaxed by a learned potential and then loosely by DFT, which in a few left the potential's cell as it was.", "In our tests the cohesive energies of 22 transition metals missed by 0.4 eV per atom on average, and a compound carries its elements' errors in proportion.", "The states at the Fermi level are averaged over about 0.1 eV.", "A label such as Co1 counts that element's sites, in the structure's order.", "The formation energy is relative to ferromagnetic fcc Co (lower in r²SCAN than its usual form), fcc Ag and α-Ga.", "Our list of phases has no other structure of this formula, so none was compared.", "r²SCAN puts the magnetic metals Cr, Fe and Co too low in energy beside many of their compounds, so one that has been made can seem unstable, most of all where that element is among its competing phases. In our tests, the formation energies of CoSb, Co₂P, Zr₂Co, HfCo₂, FeGe, FeSi and Cr₃Si lay about 0.1 to 0.2 eV per atom above measured ones, but those of Pt's alloys with Cr or Fe (CrPt₃, FePt, FePt₃ and Fe₃Pt) lay about as far below.", "r²SCAN can give a metal moments that are too large, or that the real one lacks, and can choose the wrong order."], "structure": {"cell": {"a": 2.876, "c": 15.303}, "sites": [["Co", "2g", 0, 0, 0.2223], ["Co", "2g", 0, 0, 0.4082], ["Ag", "1a", 0, 0, 0], ["Ga", "1d", 0.5, 0.5, 0.5], ["Ga", "2h", 0.5, 0.5, 0.1322], ["Ga", "2h", 0.5, 0.5, 0.3159]], "relaxed_in": "r²SCAN", "before_relaxation": {"source": "a calculated one from the Alexandria database", "space_group": "P4/mmm", "cell": {"a": 2.816, "c": 16.446}, "sites": [["Co", "2g", 0, 0, 0.2248], ["Co", "2g", 0, 0, 0.4089], ["Ag", "1a", 0, 0, 0], ["Ga", "1d", 0.5, 0.5, 0.5], ["Ga", "2h", 0.5, 0.5, 0.1333], ["Ga", "2h", 0.5, 0.5, 0.3175]]}}, "values": {"formation_energy_eV_per_atom": -0.117, "energy_above_hull_meV_per_atom": 57, "cohesive_energy_eV_per_atom": 3.71, "band_gap_eV": 0.0, "states_at_fermi_level_per_eV_per_atom": 0.29, "unenhanced_sommerfeld_coefficient_mJ_per_K2_per_mol_of_atoms": 0.68, "density_g_per_cm3": 9.08, "volume_Å3_per_atom": 12.66, "magnetic_order": "antiferromagnetic", "kind_of_order_is_decided_in_this_method": true, "net_moment_μB_per_formula_unit": 0.0, "dimensions_of_bonding": 3, "is_polar": false, "nearest_neighbours_Å": {"Co–Ga": 2.46, "Ag–Ga": 2.87}, "neighbours": {"Co1": "8 Ga (4 at 2.46 and 4 at 2.49 Å) and 5 Co (1 at 2.85 and 4 at 2.88 Å)", "Co2": "8 Ga (4 at 2.47 and 4 at 2.48 Å) and 6 Co (1 at 2.81, 1 at 2.85 and 4 at 2.88 Å)", "Ag": "8 Ga at 2.87 Å and 4 Ag at 2.88 Å [cuboctahedron]", "Ga1": "8 Co at 2.47 Å and 6 Ga (2 at 2.82 and 4 at 2.88 Å)", "Ga2": "4 Co at 2.46 Å, 5 Ga (1 at 2.81 and 4 at 2.88 Å) and 4 Ag at 2.87 Å", "Ga3": "8 Co (4 at 2.48 and 4 at 2.49 Å) and 6 Ga (1 at 2.81, 1 at 2.82 and 4 at 2.88 Å)"}, "shortest_distances_of_other_pairs_Å": {"Co–Ag": 3.4}, "lowest_mixture_of_other_formulas": [{"formula": "CoGa", "space_group": "Pm-3m", "share_of_atoms": 0.6, "formation_energy_eV_per_atom": -0.189, "structure_is_from": "the Materials Project"}, {"formula": "CoGa2", "space_group": "P4/mmm", "share_of_atoms": 0.3, "formation_energy_eV_per_atom": -0.204, "structure_is_by_analogy": true}, {"formula": "Ag", "share_of_atoms": 0.1}], "energy_above_that_mixture_meV_per_atom": 57}, "notes_on_the_results": {"notes": ["Its electrons could fill whole bands, but these overlap the next by at least 1.51 eV."]}, "run_times": {"relaxation_and_ground_state": ["The learned potential PET-OMat, first guess at the structure, which DFT may not use (10 atoms): 14 s on 4 vCPUs (AMD EPYC).", "r²SCAN single point, 14 runs (10 atoms): from 14 s (392 k-points, light settings) to 62 s (392 k-points, spin-polarised, light settings) on 4 vCPUs (Intel Xeon), summing to 9.2 min.", "r²SCAN single point, 18 runs (spin-polarised): from 18 s (10 atoms, 784 k-points) to 1.7 min (20 atoms, 392 k-points) on 16 vCPUs (Intel Xeon), summing to 11 min.", "r²SCAN relaxation, 4 runs (spin-polarised): from 17 s (10 atoms, 324 k-points, 6 steps) to 82 s (20 atoms, 160 k-points, 6 steps) on 16 vCPUs (Intel Xeon), summing to 2.7 min.", "r²SCAN single point, 7 runs (20 atoms, spin-polarised, light settings): from 41 s (196 k-points) to 8.6 min (200 k-points) on 16 vCPUs (Intel Xeon), summing to 29 min.", "r²SCAN single point (10 atoms, 392 k-points, spin-polarised, light settings): 3.9 min on 4 vCPUs (Intel Xeon).", "r²SCAN single point with band energies (10 atoms, 784 k-points, bands at 175 k-points, spin-polarised): 48 s on 16 vCPUs (Intel Xeon).", "Together these used 13 vCPU-hours."]}}